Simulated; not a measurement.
{"material": "ScIn₃ on 6H-SiC(0001)", "family": "contacts to silicon carbide", "design": {"semiconductor": "6H-SiC", "face": "(0001)", "contact": "ScIn3"}, "name": "ScIn₃ on 6H-SiC(0001)", "semiconductor": "6H-SiC", "semiconductor_face": "(0001)", "contact": "ScIn3", "contact_structure": "relaxed from COD 1539387", "contact_space_group": "Pm-3m", "spin": "none, so any magnetic order is left out", "terminating_element": null, "segregated_element": null, "method": "Periodic cells of alternating semiconductor and contact, each with two interfaces and its own orientation of the contact, which takes the strain. The learned potential PET-MAD chose each cell's endings and arrangement. Our DFT code then relaxed all but the semiconductor's middle in r²SCAN (PAW, 480 eV). A barrier joins r²SCAN's Fermi level to the bulk's HSE06 band edges through the electrostatic potential in that middle, with spin–orbit coupling in the valence edge. It is the named face's, and the interface energy is the mean of that face's and the opposite one's. The interface energy is against the bulk semiconductor and the strained contact, whose strain energy is the learned potential's, at the chemical potentials given, which are in the middle of any range that is left free, and against the pure element for any added atoms. That with no reservoir has each cell at the potentials that favour it least, of those that the two crystals allow. A relaxation has settled once its forces are under 0.12 eV/Å and the next step promises under 0.03 eV, or once they are under 0.35 eV/Å and two steps have gained under 0.03 eV.", "check_against_measurements": {"summary": "This method failed its comparison with measurements on such contacts. Against 8 published barriers of cleanly laid or reacted contacts on bare 6H-SiC, it was 0.39 eV off (root mean square), and 0.18 eV too high on average. Seven more, on oxygen-covered 3C-SiC, were 0.71 eV too low. Over all 15, the difference between two contacts was 0.51 eV off, which is worse than the 0.41 eV of predicting none, and had the right sign in only 12 of 23 pairs that differ by 0.2 eV or more. Most compounds, and interface energies, are unchecked. The calculated gaps are 0.11 to 0.14 eV under the measured ones in Hara's thesis (Kyoto University). So these values are this method's, and aren't known to be a real contact's.", "properties": {}}, "notes": ["with one cell, the barrier is that of the arrangement found, and another search could give a different one", "on this polar face the barrier is rough, as the potential's slope in the semiconductor's middle is followed in a straight line to the face", "every interface is clean and at 0 K; the search lets the outer 3 to 4 Å of each crystal mix, which for a reactive metal can take up most or all of the contact, as that may be only 11 Å thick", "the search is short and can miss the lowest arrangement, and the barriers have no image lowering or band bending", "the k-mesh is shifted to leave out the zone's centre, so states at a band's very edge aren't sampled; a negative barrier means that the Fermi level lies in the band, and its size is rough", "VASP supplied the band edges' small steps from the k-mesh to the true extrema, and the spin–orbit shift", "the search could add or remove outer atoms, so the element that meets the contact needn't be the one that usually ends this face"], "electron_barrier_eV": 0.78, "hole_barrier_eV": 2.13, "hse06_band_gap_eV": 2.91, "interface_energy_J_per_m2": 1.21, "interface_energy_with_no_reservoir_J_per_m2": 2.01, "values_are": "means over the cells", "cells_without_a_result": 0, "barrier_standard_error_eV": 0.27, "barrier_standard_error_is": "from the 0.27 eV by which such a contact's cells usually scatter", "chemical_potentials_against_the_elements_eV": {"Si": -0.36, "C": -0.36, "Sc": -0.81, "In": -0.27}, "cells": [{"contact_face": "(111)", "contact_strains_percent": [-3.1, -3.1], "area_angstrom2": 32.8, "formula": "C36In15Sc9Si36", "electron_barrier_eV": 0.78, "hole_barrier_eV": 2.13, "interface_energy_J_per_m2": 1.21, "rough_electron_barrier_at_the_opposite_face_eV": 0.96, "k_mesh": [6, 6, 1], "largest_force_eV_per_angstrom": 0.108, "relaxation_settled": true, "thickest_mixed_layer_angstrom": 0.0, "contact_atoms": 24, "contact_atoms_over_3.6_angstrom_from_the_semiconductors": 16, "structure_from_the_learned_potential": {"lattice_angstrom": [[6.153, 0.0, 0.0], [-3.077, 5.329, 0.0], [1.487, 0.895, 38.317]], "species": ["Sc", "In", "In", "In", "In", "Sc", "Sc", "Sc", "C", "C", "C", "C", "Si", "Si", "Si", "Si", "C", "C", "C", "C", "Si", "Si", "Si", "Si", "C", "C", "C", "C", "Si", "Si", "Si", "Si", "C", "C", "C", "C", "Si", "Si", "Si", "Si", "C", "C", "C", "C", "Si", "Si", "Si", "Si", "C", "C", "C", "C", "Si", "Si", "Si", "Si", "C", "C", "C", "C", "Si", "Si", "Si", "Si", "C", "C", "C", "C", "Si", "Si", "Si", "Si", "C", "C", "C", "C", "Si", "Si", "Si", "Si", "Sc", "Sc", "In", "In", "In", "In", "Sc", "In", "In", "Sc", "In", "In", "In", "Sc", "In", "In"], "cartesian_positions_angstrom": [[4.725, 0.82, -15.088], [1.709, 0.842, -14.895], [3.199, 3.417, -14.886], [0.021, 3.536, -14.661], [-3.044, 5.302, -12.629], [1.584, 2.626, -12.199], [3.1, 0.013, -12.044], [4.611, 2.628, -12.041], [0.008, 3.545, -10.49], [1.565, 0.904, -10.41], [3.075, 3.52, -10.411], [4.581, 0.905, -10.382], [-1.559, 4.451, -9.779], [0.008, 1.753, -9.777], [1.56, 4.441, -9.777], [3.067, 1.78, -9.686], [-1.534, 4.437, -7.887], [1.533, 4.436, -7.884], [0.001, 1.78, -7.884], [3.073, 1.777, -7.82], [-3.078, 5.328, -7.246], [0.0, 5.323, -7.23], [-1.534, 2.665, -7.23], [1.532, 2.667, -7.224], [-0.001, -0.001, -5.355], [4.617, 2.666, -5.344], [3.076, -0.005, -5.344], [1.534, 2.666, -5.341], [1.538, 4.441, -4.716], [3.076, 1.776, -4.719], [-1.54, 4.441, -4.716], [-0.001, 1.775, -4.716], [1.538, 4.441, -2.831], [3.077, 1.776, -2.831], [-1.538, 4.441, -2.831], [0.0, 1.776, -2.831], [0.0, 3.553, -2.204], [1.538, 0.888, -2.204], [3.077, 3.553, -2.204], [4.615, 0.888, -2.204], [0.0, 3.553, -0.317], [1.538, 0.888, -0.317], [3.077, 3.553, -0.317], [4.615, 0.888, -0.317], [0.0, 0.0, 0.314], [4.615, 2.664, 0.314], [3.077, 0.0, 0.314], [1.538, 2.664, 0.314], [0.0, 0.0, 2.206], [4.615, 2.664, 2.206], [3.077, 0.0, 2.206], [1.538, 2.664, 2.206], [0.0, 3.553, 2.831], [1.538, 0.888, 2.831], [3.077, 3.553, 2.831], [4.615, 0.888, 2.831], [0.0, 3.554, 4.729], [1.538, 0.889, 4.721], [3.077, 3.554, 4.728], [4.615, 0.889, 4.721], [1.539, 4.445, 5.348], [3.076, 1.774, 5.341], [-1.538, 4.445, 5.348], [-0.0, 1.773, 5.343], [3.076, 1.772, 7.236], [-0.001, 1.771, 7.24], [-1.539, 4.45, 7.253], [1.539, 4.45, 7.253], [4.614, 2.666, 7.842], [1.538, 2.666, 7.843], [-0.0, 5.333, 7.876], [-3.077, 5.331, 7.885], [4.608, 2.665, 9.729], [1.536, 2.665, 9.729], [-0.001, 5.331, 9.823], [3.075, 5.322, 9.832], [3.072, 1.795, 10.387], [-0.004, 1.8, 10.384], [-1.528, 4.409, 10.417], [1.527, 4.41, 10.418], [0.012, 0.02, 12.533], [3.09, 0.007, 12.703], [-1.513, 2.62, 12.85], [1.548, 2.619, 12.848], [-1.552, 4.462, 15.339], [1.592, 4.462, 15.33], [0.024, 1.781, 15.547], [3.097, 1.761, 15.526], [0.03, 3.543, 18.074], [3.104, 3.518, 18.123], [4.644, 0.836, 18.101], [1.555, 0.847, 18.129], [0.023, -0.081, 20.786], [3.112, -0.054, 20.761], [1.584, 2.632, 20.765], [-1.506, 2.614, 20.718]]}, "structure_relaxed_in_r2scan": {"lattice_angstrom": [[6.153, 0.0, 0.0], [-3.077, 5.329, 0.0], [1.5, 0.92, 38.358]], "species": ["Sc", "In", "In", "In", "In", "Sc", "Sc", "Sc", "C", "C", "C", "C", "Si", "Si", "Si", "Si", "C", "C", "C", "C", "Si", "Si", "Si", "Si", "C", "C", "C", "C", "Si", "Si", "Si", "Si", "C", "C", "C", "C", "Si", "Si", "Si", "Si", "C", "C", "C", "C", "Si", "Si", "Si", "Si", "C", "C", "C", "C", "Si", "Si", "Si", "Si", "C", "C", "C", "C", "Si", "Si", "Si", "Si", "C", "C", "C", "C", "Si", "Si", "Si", "Si", "C", "C", "C", "C", "Si", "Si", "Si", "Si", "Sc", "Sc", "In", "In", "In", "In", "Sc", "In", "In", "Sc", "In", "In", "In", "Sc", "In", "In"], "cartesian_positions_angstrom": [[4.702, 0.851, -15.12], [1.688, 0.87, -14.926], [3.174, 3.444, -14.93], [0.011, 3.556, -14.68], [-3.069, 5.326, -12.683], [1.59, 2.639, -12.249], [3.1, 0.019, -12.024], [4.61, 2.641, -12.024], [0.008, 3.547, -10.473], [1.563, 0.904, -10.39], [3.075, 3.52, -10.389], [4.588, 0.903, -10.365], [-1.564, 4.454, -9.779], [0.013, 1.754, -9.773], [1.564, 4.439, -9.774], [3.068, 1.78, -9.701], [-1.532, 4.436, -7.885], [1.536, 4.435, -7.88], [0.003, 1.78, -7.88], [3.076, 1.774, -7.826], [-3.076, 5.327, -7.25], [0.002, 5.324, -7.235], [-1.534, 2.663, -7.236], [1.537, 2.664, -7.23], [0.001, -0.001, -5.353], [4.619, 2.666, -5.343], [3.077, -0.005, -5.342], [1.536, 2.665, -5.34], [1.539, 4.44, -4.718], [3.077, 1.776, -4.721], [-1.538, 4.44, -4.718], [0.0, 1.776, -4.718], [1.538, 4.441, -2.831], [3.077, 1.776, -2.831], [-1.538, 4.441, -2.831], [0.0, 1.776, -2.831], [0.0, 3.553, -2.204], [1.538, 0.888, -2.204], [3.077, 3.553, -2.204], [4.615, 0.888, -2.204], [0.0, 3.553, -0.317], [1.538, 0.888, -0.317], [3.077, 3.553, -0.317], [4.615, 0.888, -0.317], [0.0, 0.0, 0.314], [4.615, 2.664, 0.314], [3.077, 0.0, 0.314], [1.538, 2.664, 0.314], [0.0, 0.0, 2.206], [4.615, 2.664, 2.206], [3.077, 0.0, 2.206], [1.538, 2.664, 2.206], [0.0, 3.553, 2.831], [1.538, 0.888, 2.831], [3.077, 3.553, 2.831], [4.615, 0.888, 2.831], [-0.001, 3.55, 4.726], [1.537, 0.885, 4.717], [3.076, 3.551, 4.722], [4.614, 0.885, 4.717], [1.539, 4.441, 5.347], [3.076, 1.771, 5.34], [-1.54, 4.441, 5.347], [-0.001, 1.768, 5.346], [3.075, 1.77, 7.229], [-0.002, 1.763, 7.239], [-1.541, 4.441, 7.242], [1.54, 4.441, 7.242], [4.613, 2.66, 7.855], [1.537, 2.66, 7.854], [-0.0, 5.325, 7.861], [-3.077, 5.318, 7.891], [4.614, 2.654, 9.734], [1.534, 2.654, 9.733], [0.001, 5.322, 9.779], [3.077, 5.299, 9.827], [3.073, 1.78, 10.398], [-0.003, 1.779, 10.402], [-1.51, 4.407, 10.417], [1.512, 4.405, 10.416], [0.007, 0.033, 12.495], [3.079, -0.0, 12.79], [-1.517, 2.574, 12.911], [1.548, 2.576, 12.91], [-1.553, 4.496, 15.341], [1.597, 4.497, 15.326], [0.021, 1.823, 15.54], [3.097, 1.794, 15.529], [0.038, 3.566, 18.09], [3.113, 3.562, 18.051], [4.65, 0.878, 18.108], [1.564, 0.884, 18.136], [0.027, -0.026, 20.773], [3.116, -0.005, 20.805], [1.591, 2.677, 20.76], [-1.498, 2.659, 20.698]]}}], "notes_on_the_results": {"notes": ["the search could add or remove atoms at the chemical potentials given, as if from a reservoir, and the interface energy includes what that gained; had the two crystals been their only source, with pure elements left over, the same cells would give 2.01 J/m², or less if those elements reacted in turn"]}, "run_times": ["structure search with the learned potential PET-MAD (96 atoms): 380 s on 16 vCPUs (AMD EPYC).", "r²SCAN relaxation in our DFT code (96 atoms): 153 s on 16 vCPUs (AMD EPYC).", "r²SCAN single point in our DFT code (96 atoms): 166 s on 16 vCPUs (AMD EPYC)."]}